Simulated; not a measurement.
{"formula": "Na3MnPu2Se6", "space_group": "C2/m", "property": "Bader charges", "method": {"name": "r²SCAN+rVV10, with Bader's analysis of the density", "program": "our DFT code", "known_error": "In our tests on over 100 crystals, our DFT code's and VASP's mean charges of an element differed by 0.01 e in the median, and by about 0.3 e at most, in perchlorates, where our DFT code's match a calculation with all the electrons."}, "notes": ["A Bader charge is not an oxidation state: in a salt it's usually smaller, and in an alloy it also counts how the atoms share the space.", "Our own script averages the atoms' charges, and gives any maximum of the density on a bond between two like atoms of a non-metal or metalloid to those atoms.", "Electrons between the atoms, as in an electride, count as an atom's unless the density has a maximum there.", "The values leave out spin–orbit coupling.", "The remaining notes are on the crystal's structure and ground state.", "A partly filled 5f shell has several states in r²SCAN, and a calculation can end in one that is up to 0.1 eV per atom above the lowest, with another gap and another ranking of the magnetic orders.", "r²SCAN puts the filled 5f levels of plutonium too high and the empty ones too low, which can close a gap, and then makes its magnetic order unreliable.", "Without a U, r²SCAN+rVV10 can turn an insulating sulfide or selenide with moments into a metal, as r²SCAN did GaV₄S₈ in our tests, though most such metals had no gap in HSE06 either.", "r²SCAN+rVV10 can give a metal moments that are too large, or that the real one lacks, and can choose the wrong order."], "caution": "The crystal's structure or ground state is in some doubt; see the notes after the results.", "values": {"mean_charges_e": {"Na": 0.86, "Mn": 1.21, "Pu": 1.78, "Se": -1.22}, "mean_basin_volumes_Å3": {"Na": 9.5, "Mn": 13.1, "Pu": 20.4, "Se": 35.6}}, "structure": {"cell": {"a": 7.049, "b": 12.314, "c": 7.232, "beta": 109.29}, "sites": [["Na", "2a", 0, 0, 0], ["Na", "4g", 0, 0.3323, 0], ["Mn", "2d", 0, 0.5, 0.5], ["Pu", "4h", 0, 0.1663, 0.5], ["Se", "4i", 0.2515, 0, 0.7319], ["Se", "8j", 0.2365, 0.3395, 0.7275]], "relaxed_in": "r²SCAN+rVV10", "starting_structure": "a calculated one from the Alexandria database"}, "ground_state": {"method": "r²SCAN+rVV10", "program": "our DFT code", "energy_above_hull_meV_per_atom": 10, "magnetic_order": "ferromagnetic", "kind_of_order_is_decided_in_this_method": false}, "notes_on_the_results": {"notes": ["The remaining notes are on the crystal's structure and ground state.", "The ground state's moments on plutonium are the spins alone, without the orbital moments that spin–orbit coupling brings. The real moments on plutonium, and their order, may be quite different, or they may vanish.", "The magnetic order is undecided, since the lowest states are too close to rank with confidence.", "Spin–orbit coupling takes the ground state's density of states at the Fermi level from 0.29 to 0.42 per eV per atom."]}, "run_times": {"this_property": ["Our DFT code, r²SCAN+rVV10 single point with Bader charges (12 atoms, 320 k-points, spin-polarised): 4.5 min on 16 vCPUs (Intel Xeon)."]}}